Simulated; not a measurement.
{"formula": "C14H18Cl2N6O6", "space_group": "P-1", "property": "Bader charges", "method": {"name": "r²SCAN+rVV10, with Bader's analysis of the density", "program": "our DFT code", "known_error": "In our tests on over 100 crystals, our DFT code's and VASP's mean charges of an element differed by 0.01 e in the median, and by about 0.3 e at most, in perchlorates, where our DFT code's match a calculation with all the electrons."}, "notes": ["Sites are numbered by element in the order of the structure's list, and are given only where an element's atoms differ by 0.05 e or more.", "A Bader charge is not an oxidation state: in a salt it's usually smaller, and in an alloy it also counts how the atoms share the space.", "Our own script averages the atoms' charges, and gives any maximum of the density on a bond between two like atoms of a non-metal or metalloid to those atoms.", "The remaining notes are on the crystal's structure and ground state.", "In a crystal of molecules, the gap in r²SCAN+rVV10 was typically 35 to 45% narrower than by G₀W₀ in our tests."], "structure": {"cell": {"a": 4.949, "b": 8.434, "c": 10.684, "alpha": 81.01, "beta": 88.53, "gamma": 87.71}, "sites": [["C", "2i", 0.0005, 0.3084, 0.1585], ["C", "2i", 0.0856, 0.0122, 0.5553], ["C", "2i", 0.1025, 0.4579, 0.3085], ["C", "2i", 0.2143, 0.5913, 0.8829], ["C", "2i", 0.2511, 0.4585, 0.8186], ["C", "2i", 0.2972, 0.8804, 0.5872], ["C", "2i", 0.4853, 0.2136, 0.7974], ["H", "2i", 0.0397, 0.9823, 0.3594], ["H", "2i", 0.185, 0.1273, 0.5378], ["H", "2i", 0.2145, 0.5751, 0.449], ["H", "2i", 0.3406, 0.6108, 0.9595], ["H", "2i", 0.31, 0.1396, 0.8198], ["H", "2i", 0.3336, 0.8484, 0.1618], ["H", "2i", 0.4072, 0.3978, 0.4332], ["H", "2i", 0.4035, 0.1881, 0.3], ["H", "2i", 0.4906, 0.7553, 0.3049], ["O", "2i", 0.3158, 0.7602, 0.5357], ["O", "2i", 0.4553, 0.3562, 0.8558], ["O", "2i", 0.4615, 0.9067, 0.6761], ["N", "2i", 0.0961, 0.4318, 0.726], ["N", "2i", 0.1607, 0.3261, 0.2528], ["N", "2i", 0.2535, 0.4781, 0.4058], ["Cl", "2i", 0.075, 0.1424, 0.0843]], "relaxed_in": "r²SCAN+rVV10", "starting_structure": "a measured one from the Crystallography Open Database"}, "values": {"mean_charges_e": {"C": 0.82, "H": 0.23, "O": -1.22, "N": -1.32, "Cl": -0.23}, "charges_of_unlike_sites_e": {"C1": 0.65, "C2": 0.01, "C3": 1.7, "C4": 0.07, "C5": 1.25, "C6": 1.66, "C7": 0.43, "H1": 0.07, "H2": 0.07, "H3": 0.49, "H4": 0.13, "H5": 0.06, "H6": 0.05, "H7": 0.5, "H8": 0.64, "H9": 0.07, "O1": -1.27, "O2": -1.17, "O3": -1.23}, "mean_basin_volumes_Å3": {"C": 7.3, "H": 5.0, "O": 15.1, "N": 15.3, "Cl": 30.1}}, "ground_state": {"method": "r²SCAN+rVV10", "program": "our DFT code", "energy_above_hull_meV_per_atom": 219, "magnetic_order": "none"}, "run_times": {"this_property": ["Our DFT code, r²SCAN+rVV10 single point with Bader charges (46 atoms, 96 k-points): 32 s on 16 vCPUs (AMD EPYC)."]}}